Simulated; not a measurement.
{"formula": "MgTeO3·6H2O", "space_group": "R3", "property": "band gap", "method": {"name": "HSE06, without phonons or spin–orbit coupling, but for the values that name the coupling", "program": "dft", "known_error": "In our tests on crystals of molecules or rare-gas atoms, HSE06's gap was 2 to 4.6 eV narrower than our G₀W₀'s and 3.8 narrower than one measured band gap, though 0.3 above one edge of absorption."}, "notes": ["HSE06's band edges were sought on its k-mesh, at points where the ground state's bands lie at or near their edges, and where its own levels pointed to a narrower gap. So a place that symmetry doesn't fix is usually taken from those bands, and is only rough.", "The change that spin–orbit coupling makes to the gap is from HSE06 made self-consistent with it.", "Coordinates of k are in the reciprocal axes of the conventional cell."], "structure": {"cell": {"a": 8.933, "c": 8.767}, "sites": [["Mg", "3a", 0, 0, -0.0015], ["H", "9b", 0.0224, 0.1834, 0.2527], ["H", "9b", 0.0237, 0.4081, 0.7843], ["H", "9b", 0.0307, 0.5541, 0.5062], ["H", "9b", 0.1341, 0.761, 0.4944], ["Te", "3a", 0, 0, 0.5398], ["O", "9b", 0.0078, 0.8131, 0.8669], ["O", "9b", 0.0593, 0.2043, 0.4335], ["O", "9b", 0.1492, 0.476, 0.8088]], "relaxed_in": "r²SCAN+rVV10", "starting_structure": "a calculated one from the Materials Project"}, "values": {"band_gap_eV": 5.79, "gap_type": "indirect", "valence_top_at": "zone-boundary point k = (0, 1, 0.5)", "conduction_bottom_at": "zone-boundary point k = (0.5, 0.5, 0)", "least_direct_gap_eV": 5.88, "least_direct_gap_at": "near k = (0, 1, 0.34)", "band_gap_with_spin_orbit_eV": 5.69, "least_direct_gap_with_spin_orbit_eV": 5.73}, "ground_state": {"method": "r²SCAN+rVV10", "program": "dft", "energy_above_hull_meV_per_atom": 0, "band_gap_eV": 4.79, "band_gap_with_spin_orbit_eV": 4.7, "magnetic_order": "none"}, "run_times": {"this_property": ["HSE06 single point with band energies, 2 runs (23 atoms): 16 s (3×3×3 k-mesh, bands at 5 k-points) and 25 s (54 k-points, bands at 6 k-points) on 16 vCPUs (AMD EPYC).", "HSE06+SOC single point with band energies (23 atoms, 3×3×3 k-mesh, bands at 5 k-points): 2.3 min on 16 vCPUs (AMD EPYC).", "Together these used 47 vCPU-minutes."]}}